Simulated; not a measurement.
{"formula": "Ca3LaTe4", "space_group": "Cmmm", "property": "plasma frequency and Fermi velocity", "method": {"name": "r²SCAN+rVV10", "program": "The DFT code and BoltzTraP2 26.3.1", "known_error": "In our tests on 28 metals, its plasma frequencies missed the measured ones by 13% in the median and were mostly too high, most of all in the magnets Fe and FeSn, at 1.7 and 2.6 times the measured."}, "notes": ["BoltzTraP2 interpolated the bands from 984 irreducible k-points. The sums over the Fermi surface are at 300 K, without spin–orbit coupling. The plasma frequency is Drude's, unscreened. All electrons are taken to have one mean free path λ, which isn't calculated. Correlations that make electrons heavier are left out."], "structure": {"cell": {"a": 9.032, "b": 12.743, "c": 4.488}, "sites": [["Ca", "2a", 0, 0, 0], ["Ca", "4f", 0.25, 0.25, 0.5], ["La", "2b", 0.5, 0, 0], ["Te", "4h", 0.2432, 0, 0.5], ["Te", "4i", 0, 0.2471, 0]], "relaxed_in": "r²SCAN+rVV10", "starting_structure": "a calculated one from the Alexandria database"}, "values": {"plasma_frequency_eV": 2.93, "rms_fermi_velocity_1e5_m_per_s": 6.04, "resistivity_times_mean_free_path_1e-16_ohm_m2": 34.7, "lowest_plasma_frequency_eV": 2.75, "highest_plasma_frequency_eV": 3.08, "resistivity_times_mean_free_path_along_best_axis_1e-16_ohm_m2": 31.8, "resistivity_times_mean_free_path_along_worst_axis_1e-16_ohm_m2": 40.6}, "ground_state": {"method": "r²SCAN+rVV10", "program": "dft", "energy_above_hull_meV_per_atom": 33, "magnetic_order": "none"}, "notes_on_the_results": {"notes": ["The plasma frequency is 3.08 eV along c, 2.96 along a and 2.75 along b, with a root mean square of 2.93. On their own k-mesh, these sums have 0.29 states per eV and atom at the Fermi level.", "The resistivity times λ is 31.8 × 10⁻¹⁶ Ω m² along c, 33.0 along a and 40.6 along b, with a harmonic mean of 34.7."]}, "run_times": {"this_property": ["r²SCAN+rVV10 single point with band energies, 7 runs (8 atoms, 180 k-points): from 12 s (bands at 58 k-points) to 35 s (bands at 984 k-points) on 16 vCPUs (AMD EPYC), summing to 2.5 min.", "BoltzTraP2, band interpolation and Boltzmann transport, 4 runs (8 atoms, 3 bands): from 4 s (58 irreducible k-points) to 9 s (984 irreducible k-points) on 4 vCPUs (Intel Xeon), summing to 21 s.", "Together these used 41 vCPU-minutes."]}}